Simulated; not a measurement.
{"title": "Diffusion of Pt through TiAl₃, by Al vacancies", "series": ["Guests in TiAl₃, on the Al site", "Pt in intermetallic compounds, on a host atom's site"], "method": "Plane-wave PAW DFT in our DFT code, in a neutral periodic cell of the ideal crystal, of fixed size, at 0 K, with no zero-point energy or spin–orbit coupling. The learned potential PET-MAD-S 1.6 proposed starting structures, and gives none of the values. r²SCAN relaxed them with quicker settings: a 2×2×2 k-mesh, a smearing of 0.2 eV, coarser grids, larger cores for a host's late metals, and plane waves that fade out around 390 eV. r²SCAN's energies are single points at those structures, on a 6×6×5 mesh (interpolated from a coarser one) with that cutoff at 570 eV and a search for lower electronic and magnetic states, and are extrapolated from a smearing of 0.1 eV to none. PBEsol, RPBE and optB86b-vdW gave single points on the coarse mesh, with spin only where r²SCAN has moments and with those structures stretched to each one's own lattice, and take r²SCAN's correction for the mesh.", "search": "The potential found 20 forms and tried 92 paths between them. r²SCAN then made 17 relaxations, screened the saddles that could matter by single points, and made 8 climbing-image elastic bands, from bent starts. No saddle's vibrations were calculated. The search allows one vacancy, within 5.2 Å of the guest, and at most one host atom on a wrong site, so it leaves out clusters of vacancies. This is diffusion through the perfect lattice, while in a real film grain boundaries are often much faster.", "definitions": "The migration barrier is the highest saddle of the lowest path found on which the guest can travel without end, over the defect's lowest form. The pair has to travel as a whole, so the vacancy must also get round the guest, or leave it and come back. A binding energy is positive where the two attract. The activation energies are the highest saddle over the lone guest on its site, with and without the cost of making the vacancy, and hold at low temperature while few guests are paired. But where a vacancy costs less than the binding energy, most guests on these sites are paired in equilibrium, so the one with equilibrium vacancies counts from the pair, and equals the migration barrier. Clusters aren't allowed for. A guest that prefers another sort of site has to pay that difference too. A removed host atom goes to a reservoir at either of two limits. Each is where the host meets that pure element (hexagonal close-packed Ti; face-centred cubic Al) or, if that comes first, where the other element's vacancies cost nothing. Each method has its own limits, which are named as in r²SCAN. These are outer bounds, which ignore antisites, the host's other compounds and any that the guest would form. A relaxation volume is by how much the defect would swell the crystal at a fixed shape (which the bulk modulus also assumes), and directions are on the conventional cell's three axes.", "known_errors": "Against measurements, the main method's activation energies with equilibrium vacancies, taken at a pure element's chemical potential or midway between the two and not at these records' narrower limits, were 51% off on average (2.25 eV, and at worst 101% too high, for Mo in MoSi₂) for 10 cases in TiC, ZrC, NbC, NiAl, MoSi₂, TiSi₂, CoSi₂ and TiN, and 9 were too high. That misses our mark for the values. The other functionals erred alike. The cell's size and the search's limits explain a part. The rest, which wasn't tested, is probably that real samples are off stoichiometry, and diffuse by clusters of defects or along boundaries. So diffusion in a real film may be many decades faster. The barrier wasn't checked apart from the other terms. In tests, a final mesh 1.6 times as dense moved 9 barriers by 0.01 eV on average (0.4% of their size, and 0.03 eV at most), and 21 vacancies' formation energies by 0.03 eV on average (1.4% of their size, and 0.13 eV at most). Cells of twice the size moved 14 barriers by 0.09 eV on average (3.0% of their size, and 0.39 eV at most), and 12 vacancies' formation energies by 0.07 eV on average (2.3% of their size, and 0.29 eV at most). VASP in our DFT code's place moved 7 barriers by 0.01 eV on average (0.3% of their size, and 0.02 eV at most), and 4 vacancies' formation energies by 0.01 eV on average (0.3% of their size, and 0.02 eV at most). The search can miss a lower path or form. Of 53 routes that a test searched again, twice as hard and with other potentials, 4 ended with a saddle or a resting form over 0.1 eV lower, and 2 with one that much higher, by up to 23% of the barrier. Binding energies are less sure in proportion. The denser mesh moved 7 of them by 0.03 eV on average (9% of their size, and 0.06 eV at most), and the larger cells moved 10 by 0.04 eV (10%, and 0.14 eV at most).", "doubts": ["Some of these results are doubtful; see the notes after them."], "host": {"name": "TiAl₃", "structure": "TiAl₃ type", "space_group": "I4/mmm (139)", "r²SCAN lattice constants, Å": [3.825, 3.825, 8.56], "r²SCAN bulk modulus, GPa": 115, "supercell": "108 sites, at least 11.48 Å from their images", "formation energy, eV per atom": {"r²SCAN": -0.43, "PBEsol": -0.4, "RPBE": -0.39, "optB86b-vdW": -0.4}, "r²SCAN mean Bader charges, e": {"Ti": 0.9, "Al": -0.3}, "r²SCAN chemical potentials, in eV from the pure elements'": {"Ti-rich": {"Ti": 0.0, "Al": -0.58}, "Al-rich": {"Ti": -1.74, "Al": 0.0}}}, "values": {"migration barrier, eV": {"r²SCAN": 1.62, "PBEsol": 1.53, "RPBE": 1.42, "optB86b-vdW": 1.47}, "vacancy's formation energy, eV": {"against pure Al": {"r²SCAN": 2.55, "PBEsol": 2.55, "RPBE": 2.28, "optB86b-vdW": 2.44}, "Ti-rich": {"r²SCAN": 1.97, "PBEsol": 2.02, "RPBE": 1.76, "optB86b-vdW": 1.9}, "Al-rich": {"r²SCAN": 2.55, "PBEsol": 2.55, "RPBE": 2.28, "optB86b-vdW": 2.44}}, "activation energy with equilibrium vacancies, eV": {"Ti-rich": {"r²SCAN": 3.14, "PBEsol": 3.11, "RPBE": 2.81, "optB86b-vdW": 2.91}, "Al-rich": {"r²SCAN": 3.72, "PBEsol": 3.65, "RPBE": 3.33, "optB86b-vdW": 3.45}}, "binding energy of the lowest pair, eV": {"r²SCAN": 0.44, "PBEsol": 0.44, "RPBE": 0.37, "optB86b-vdW": 0.46}, "activation energy at a fixed concentration of vacancies, eV": {"r²SCAN": 1.17, "PBEsol": 1.09, "RPBE": 1.05, "optB86b-vdW": 1.01}, "the path's highest hop that moves the guest": {"in which": "the guest moves 2.15 Å", "its top over the lowest pair, eV": {"r²SCAN": 1.6, "PBEsol": 1.59, "RPBE": 1.42, "optB86b-vdW": 1.5}}, "directions": "That barrier is for travel within the (0 0 1) plane or any equivalent. A vacancy that goes further than 5.2 Å from the guest wasn't tried, and might open more directions at that barrier.", "migration barrier in all three dimensions (an upper bound), eV": {"r²SCAN": 2.04, "PBEsol": 1.99, "RPBE": 1.79, "optB86b-vdW": 1.87}, "agreement": "r²SCAN, PBEsol, RPBE and optB86b-vdW put the migration barrier from 1.42 to 1.62 eV, a spread of 12% of r²SCAN's value."}, "rates": {"about": "Each is log₁₀ of a rate in s⁻¹, as ν exp(−E/kT) with that functional's energy. ν is 2.8 THz, the frequency in a sine-shaped well of the limiting hop's r²SCAN height, length and mass. That leaves out the entropy and the number of equivalent hops, which can add two or more decades, and an error of 0.1 eV is 0.75 decades at 400 °C.", "one pair's passages over the highest saddle": {"100 °C": {"r²SCAN": -9.4, "PBEsol": -8.3, "RPBE": -6.7, "optB86b-vdW": -7.4}, "400 °C": {"r²SCAN": 0.3, "PBEsol": 1.0, "RPBE": 1.8, "optB86b-vdW": 1.4}, "800 °C": {"r²SCAN": 4.8, "PBEsol": 5.2, "RPBE": 5.8, "optB86b-vdW": 5.5}}}, "the lowest form, in r²SCAN": {"form": "The guest is on a site of Al, 0.04 Å from its centre. Empty or shared site: Ti (2.9 Å from the guest). An atom of Ti (2.8 Å from the guest) stands on a site of Al.", "guest's nearest atoms' distances, Å": {"Al": [2.63, 2.64, 2.66, 2.67, 2.67, 2.75, 2.78], "Ti": [2.78, 2.87, 2.93, 2.95]}, "guest's Bader charge, e": -3.29, "guest's Bader volume, Å³": 31.1, "guest's moment, μB": 0.02, "relaxation volume, Å³": -3.9, "atoms around the guest (x y z from it, Å)": "Al -1.86 1.85 -0.01; Al 1.89 1.84 0.06; Al -1.85 -1.92 -0.03; Al -0.14 -1.70 2.05; Al 1.87 -1.90 0.02; Al -1.85 -0.03 -2.04; Ti -0.12 1.71 2.19; Al 1.89 -0.03 -2.04; Ti 0.03 1.92 -2.13; Ti 0.02 -1.99 -2.16; Ti 2.00 -0.05 2.16"}, "the highest saddle, in r²SCAN": {"on a hop in which": "an atom of Al moves 2.87 Å", "that atom's nearest atoms' distances, Å": {"Pt": [2.55], "Ti": [2.64, 2.66], "Al": [2.71, 2.86, 2.86, 3.01, 3.01]}, "guest's nearest atoms' distances, Å": {"Al": [2.55, 2.71, 2.71, 2.73, 2.73, 2.97, 2.97], "Ti": [2.75, 2.75, 2.78, 2.79]}, "guest's Bader charge, e": -2.94, "guest's Bader volume, Å³": 29.5, "guest's moment, μB": 0.0, "relaxation volume, Å³": -1.4, "atoms around the guest (x y z from it, Å)": "Al 0.86 -0.86 -2.24; Al -0.02 -1.90 1.93; Al 1.90 0.03 1.93; Al -1.95 0.02 1.92; Al -0.02 1.95 1.92; Ti -1.96 -1.91 -0.19; Ti 1.91 1.96 -0.19; Ti -1.96 1.96 -0.20; Ti 1.97 -1.97 -0.10; Al -1.87 -0.01 -2.31; Al 0.01 1.87 -2.31"}, "path": {"about": "Energies here are r²SCAN's with the quicker settings, over form A, which is the lowest with the final ones. These hops can be repeated without end, and each round advances the guest by 2.71 Å along [1 -1 0] on average.", "forms": {"A": {"energy, eV": 0.0, "form": "The guest is on a site of Al, 0.04 Å from its centre. Empty or shared site: Ti (2.9 Å from the guest). An atom of Ti (2.8 Å from the guest) stands on a site of Al."}, "B": {"energy, eV": 0.26, "form": "The guest is on a site of Al, 0.02 Å from its centre. Empty site: Al (2.9 Å from the guest)."}, "C": {"energy, eV": 0.58, "form": "The guest is on a site of Al, 0.02 Å from its centre. Empty site: Al (2.7 Å from the guest)."}, "D": {"energy, eV": 1.26, "form": "The guest lies off the sites, 0.85 Å from the nearest. Empty sites: Al (0.8 Å from the guest), Al (2.2 Å from the guest)."}}, "hops": [{"from": "A", "to": "B", "in which": "an atom of Ti moves 2.45 Å", "top, eV": 1.24}, {"from": "B", "to": "C", "in which": "an atom of Al moves 2.68 Å", "top, eV": 1.33}, {"from": "C", "to": "B", "in which": "an atom of Al moves 2.68 Å", "top, eV": 1.33}, {"from": "B", "to": "D", "in which": "the guest moves 2.15 Å", "top, eV": 1.59}, {"from": "D", "to": "D", "in which": "an atom of Al moves 2.87 Å", "top, eV": 1.6}, {"from": "D", "to": "B", "in which": "the guest moves 2.15 Å", "top, eV": 1.59}, {"from": "B", "to": "A", "in which": "an atom of Ti moves 2.45 Å", "top, eV": 1.24}]}, "notes_on_the_results": {"doubts": ["A host atom's hop limits the path, and atoms can take wrong sites well under its top. Cycles with two host atoms on wrong sites weren't tried, so the barrier is an upper bound.", "The host's atoms are arranged otherwise in the lowest pair than round the lone vacancy. The other methods take r²SCAN's choice for each, which may itself make their binding energies differ."]}, "run_times": ["r²SCAN relaxation of the perfect supercell, in our DFT code (108 atoms): 36 s on 16 vCPUs (AMD EPYC).", "r²SCAN single points at the full cutoff, on the fine mesh with a search for lower electronic states, and on the coarse mesh, in our DFT code, 5 runs (107 to 108 atoms): 334 to 1,045 s each on 32 vCPUs (AMD EPYC, Intel Xeon).", "single points in PBEsol, RPBE, optB86b-vdW, in our DFT code, 4 runs (107 to 108 atoms): 152 to 3,103 s each on 8 vCPUs (AMD EPYC, Intel Xeon).", "relaxations of a reference crystal or molecule in each functional, in our DFT code, 8 runs (1 to 4 atoms): 8 to 109 s each on 8 vCPUs (AMD EPYC).", "a search for forms and paths with the learned potential PET-MAD-S 1.6, which only proposes structures (107 atoms): 1,430 s on 8 vCPUs (AMD EPYC).", "a stretch of the search for the lowest path, which is many r²SCAN relaxations and elastic bands, in our DFT code (107 atoms): 2,536 s on 16 vCPUs (AMD EPYC).", "r²SCAN single points at the full cutoff, on the fine mesh with a search for lower electronic states, and on the coarse mesh, in our DFT code, 5 runs (107 atoms): 880 to 2,313 s each on 16 vCPUs (AMD EPYC, Intel Xeon).", "a search for single sites' forms with the learned potential PET-MAD-S 1.6, which only proposes structures, 2 runs (107 to 108 atoms): 241 to 367 s each on 4 vCPUs (AMD EPYC, Intel Xeon).", "r²SCAN relaxations of one site, in our DFT code, 2 runs (107 to 108 atoms): 139 to 167 s each on 8 vCPUs (AMD EPYC, Intel Xeon)."]}